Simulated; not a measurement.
{"formula": "Y6NpO12", "space_group": "R-3", "property": "Bader charges", "method": {"name": "r²SCAN+U (U = 1 eV on Np), with Bader's analysis of the density", "program": "our DFT code", "known_error": "In our tests on over 100 crystals, our DFT code's and VASP's mean charges of an element differed by 0.01 e in the median, and by about 0.3 e at most, in perchlorates, where our DFT code's match a calculation with all the electrons."}, "notes": ["Sites are numbered by element in the order of the structure's list, and are given only where an element's atoms differ by 0.05 e or more.", "A Bader charge is not an oxidation state: in a salt it's usually smaller, and in an alloy it also counts how the atoms share the space.", "Our own script averages the atoms' charges, and gives any maximum of the density on a bond between two like atoms of a non-metal or metalloid to those atoms.", "The values leave out spin–orbit coupling.", "The remaining notes are on the crystal's structure and ground state.", "The ground state's moments on neptunium are the spins alone, without the orbital moments that spin–orbit coupling brings. The real moments on neptunium, and their order, may be quite different, or they may vanish.", "With spin–orbit coupling a gap in r²SCAN+U is usually too narrow, so it needn't be nearer the real one than the gap without.", "r²SCAN+U can choose the wrong magnetic order, or give one to a crystal that really has none."], "caution": "The crystal's structure or ground state is in some doubt; see the notes after the results.", "values": {"mean_charges_e": {"Y": 2.24, "Np": 2.82, "O": -1.35}, "charges_of_unlike_sites_e": {"O1": -1.45, "O2": -1.25}, "mean_basin_volumes_Å3": {"Y": 12.5, "Np": 14.2, "O": 14.7}}, "structure": {"cell": {"a": 9.914, "c": 9.384}, "sites": [["Y", "18f", 0.0384, 0.2516, 0.6418], ["Np", "3a", 0, 0, 0], ["O", "18f", 0.0304, 0.2213, 0.3985], ["O", "18f", 0.0372, 0.1949, 0.8869]], "relaxed_in": "r²SCAN+U (U = 1 eV on Np)", "starting_structure": "a calculated one from the Alexandria database"}, "ground_state": {"method": "r²SCAN+U", "program": "our DFT code", "energy_above_hull_meV_per_atom": 0, "magnetic_order": "ferromagnetic", "kind_of_order_is_decided_in_this_method": false}, "notes_on_the_results": {"notes": ["The remaining notes are on the crystal's structure and ground state.", "The magnetic order is undecided, since the lowest states are too close to rank with confidence."]}, "run_times": {"this_property": ["Our DFT code, r²SCAN+U single point with Bader charges (19 atoms, 160 k-points, spin-polarised): 26 s on 16 vCPUs (Intel Xeon)."]}}